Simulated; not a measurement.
{"formula": "BaMn(PO4)2", "space_group": "C2/m", "property": "band gap", "method": {"name": "HSE06, without phonons or spin–orbit coupling", "program": "dft", "known_error": "In our tests on 44 magnetic insulators of 3d metals, HSE06 missed the measured gap, mostly an edge of absorption, by 0.7 eV on average, and was usually too wide."}, "notes": ["Whether the gap is direct is judged in the zone of the magnetic cell, which is twice as large as the crystal's primitive cell and folds its bands.", "Excitations within a partly filled d shell can absorb light far below this gap.", "The remaining notes are on the crystal's structure and ground state.", "r²SCAN+U can choose the wrong magnetic order, or give one to a crystal that really has none."], "structure": {"cell": {"a": 7.984, "b": 5.127, "c": 7.693, "beta": 95.08}, "sites": [["Ba", "2a", 0, 0, 0], ["Mn", "2c", 0, 0, 0.5], ["P", "4i", 0.3703, 0, 0.6955], ["O", "4i", 0.2313, 0, 0.5466], ["O", "4i", 0.3175, 0, 0.8798], ["O", "8j", 0.0172, 0.2546, 0.3227]], "relaxed_in": "r²SCAN+U (U = 1.7 eV on Mn)", "starting_structure": "a calculated one, made by putting other elements into a structure from the Materials Project or the Crystallography Open Database and relaxing it with the learned potential PET-OMat"}, "values": {"band_gap_eV": 3.39, "gap_type": "indirect, but nearly direct", "least_direct_gap_eV": 3.41, "sizes_of_the_largest_moments_within_atomic_spheres_μB": {"Mn": 2.56}}, "ground_state": {"method": "r²SCAN+U", "program": "dft", "energy_above_hull_meV_per_atom": 0, "band_gap_eV": 2.2, "magnetic_order": "antiferromagnetic"}, "run_times": {"this_property": ["HSE06 single point with band energies (24 atoms, 32 k-points, bands at 2 k-points, spin-polarised): 54 s on 16 vCPUs (AMD EPYC)."]}}